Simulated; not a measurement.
{"formula": "Sc4W2Al3C3", "space_group": "C2/c", "property": "orbital make-up of the electronic states", "method": {"name": "r²SCAN, with Löwdin's projections of the states", "program": "our DFT code", "known_error": "In our tests on 61 crystals, our DFT code and VASP agreed within 0.05 eV on a centre and 1 point on a share nine times in ten, but another choice of orbitals often changes a share by 10 to 60% of itself, and typically moves a centre by 0.1 eV, or by 0.3 for an early metal's d and 0.7 for a metal's p."}, "notes": ["Our DFT code projects the states on free atoms' orbitals, made orthogonal by Löwdin's method, and our own script averages over energy, so counts and shares are approximate.", "A shell's centre is the mean energy of the middle 80% of its filled states, over all its element's atoms, and its marks are the means around their 10% and 90% points. Its count includes its share of the bonds, so a formally empty shell has one too.", "Energies are from the Fermi level, and states are counted down to −17 eV. A shell may have gaps between its marks, so its centre is a mean and needn't be a level. Weight in a distant band can pull a mark far out, and the centre too.", "Densities of states are of both spins, and are converged to about 5%, except beside narrow peaks and in dips. Those at the Fermi level are averaged over about 0.1 eV, so beside a steep edge they take in its tail.", "The rest of the states lies in shells that aren't named, such as most elements' outer s, or in no orbital, as between the atoms. Most metals' empty p shells aren't projected on, so their neighbours' counts and shares take in part of that weight.", "The d shell of Sc is wide enough to take in part of the neighbours' states, so its weight in the filled states and at the Fermi level can be too high.", "These states are calculated without spin–orbit coupling, which would split W 5d."], "values": {"filled_shells": {"Sc 3d": {"electrons_per_atom": 1.9, "centre_eV": -2.27, "lower_mark_eV": null, "upper_mark_eV": -0.4}, "W 5d": {"electrons_per_atom": 4.8, "centre_eV": -3.13, "lower_mark_eV": null, "upper_mark_eV": -0.7}, "Al 3p": {"electrons_per_atom": 2.3, "centre_eV": -2.58, "lower_mark_eV": -6.3, "upper_mark_eV": -0.7}, "C 2p": {"electrons_per_atom": 3.3, "centre_eV": -3.65, "lower_mark_eV": -5.2, "upper_mark_eV": -1.7}}, "states_at_the_fermi_level_per_eV_per_atom": 0.4, "mean_states_per_eV_per_atom_in_ranges_from_the_fermi_level": {"−1.5 to 0 eV": 0.53, "−0.3 to 0 eV": 0.44, "0 to 0.3 eV": 0.37, "0 to 1.5 eV": 0.36}, "shares_at_the_fermi_level_percent": {"Sc 3d": 40, "W 5d": 27, "Al 3p": 18, "C 2p": 7, "the rest": 8}, "states_at_the_fermi_level_per_eV_per_atom_of_its_element": {"Sc 3d": 0.48, "W 5d": 0.64, "Al 3p": 0.29, "C 2p": 0.12}}, "structure": {"cell": {"a": 9.615, "b": 5.597, "c": 14.164, "beta": 103.53}, "sites": [["Sc", "8f", 0.1144, 0.0728, 0.0926], ["Sc", "8f", 0.2134, 0.0898, 0.4072], ["W", "8f", 0.0623, 0.4123, 0.9252], ["Al", "4e", 0, 0.8592, 0.25], ["Al", "8f", 0.1389, 0.4448, 0.2481], ["C", "4c", 0.25, 0.25, 0], ["C", "8f", 0.0789, 0.2633, 0.4999]], "relaxed_in": "r²SCAN", "starting_structure": "a calculated one from the Open Quantum Materials Database"}, "ground_state": {"method": "r²SCAN", "program": "our DFT code", "energy_above_hull_meV_per_atom": 0, "magnetic_order": "none"}, "notes_on_the_results": {"notes": ["Part of Sc 3d lies far down, among the s bands, which pull its lower mark down to −7.0 eV, so that isn't given as a value.", "Part of W 5d lies far down, among the s bands, which pull its lower mark down to −7.3 eV, so that isn't given as a value.", "Within 1.5 eV of the Fermi level the density of states, per eV and atom and averaged over about 0.1 eV, is highest (0.84) at the lower end of that range. Within 1.5 eV of the Fermi level it is lowest (0.18) at +0.75 eV."]}, "run_times": {"this_property": ["Our DFT code, r²SCAN single point with density of states (24 atoms, 8×8×8 k-mesh, 14×14×14 k-mesh for the density of states): 4.3 min on 16 vCPUs (Intel Xeon)."]}}